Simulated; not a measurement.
{"formula": "Ba2CaZn6", "space_group": "P6/mmm", "property": "plasma frequency and Fermi velocity", "method": {"name": "r²SCAN", "program": "The DFT code and BoltzTraP2 26.3.1", "known_error": "In our tests on 28 metals, its plasma frequencies missed the measured ones by 13% in the median and were mostly too high, most of all in the magnets Fe and FeSn, at 1.7 and 2.6 times the measured."}, "notes": ["BoltzTraP2 interpolated the bands from 3240 irreducible k-points. The sums over the Fermi surface are at 300 K, without spin–orbit coupling. The plasma frequency is Drude's, unscreened. All electrons are taken to have one mean free path λ, which isn't calculated. Correlations that make electrons heavier are left out."], "structure": {"cell": {"a": 7.861, "c": 4.417}, "sites": [["Ba", "2c", "1/3", "2/3", 0], ["Ca", "1a", 0, 0, 0], ["Zn", "6k", 0.3234, 0, 0.5]], "relaxed_in": "r²SCAN", "starting_structure": "a calculated one from the Alexandria database"}, "values": {"plasma_frequency_eV": 4.51, "rms_fermi_velocity_1e5_m_per_s": 5.56, "resistivity_times_mean_free_path_1e-16_ohm_m2": 15.1, "lowest_plasma_frequency_eV": 4.38, "highest_plasma_frequency_eV": 4.74, "resistivity_times_mean_free_path_along_best_axis_1e-16_ohm_m2": 11.6, "resistivity_times_mean_free_path_along_worst_axis_1e-16_ohm_m2": 17.8}, "ground_state": {"method": "r²SCAN", "program": "dft", "energy_above_hull_meV_per_atom": 48, "magnetic_order": "none"}, "notes_on_the_results": {"notes": ["The plasma frequency is 4.38 eV in the ab plane and 4.74 along c, with a root mean square of 4.51. On their own k-mesh, these sums have 0.66 states per eV and atom at the Fermi level.", "The resistivity times λ is 17.8 × 10⁻¹⁶ Ω m² in the ab plane and 11.6 along c, with a harmonic mean of 15.1."]}, "run_times": {"this_property": ["r²SCAN single point with band energies (9 atoms, 225 k-points, bands at 42 k-points): 12 s on 4 vCPUs (AMD EPYC).", "r²SCAN single point with band energies, 11 runs (9 atoms, 225 k-points): from 10 s (bands at 96 k-points) to 39 s (bands at 1,620 k-points) on 16 vCPUs (AMD EPYC), summing to 3.3 min.", "BoltzTraP2, band interpolation and Boltzmann transport, 5 runs (9 atoms, 7 bands): from 5 s (42 irreducible k-points) to 15 s (1,176 irreducible k-points) on 4 vCPUs (AMD EPYC), summing to 46 s.", "BoltzTraP2, band interpolation and Boltzmann transport (9 atoms, 7 bands, 3,240 irreducible k-points): 2.4 min on 32 vCPUs (AMD EPYC).", "Together these used 2.2 vCPU-hours."]}}